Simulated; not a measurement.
{"formula": "ThRhSb", "space_group": "F-43m", "property": "surface energy and band edges", "of": {"face": "(1 0 0)", "terminations": ["Rh, with ThSb at 1.67 Å beneath it as cut", "ThSb, with Rh at 1.67 Å beneath it as cut"]}, "method": {"name": "r²SCAN+rVV10 on a slab, with HSE06 for the band edges that are marked so", "program": "dft", "known_error": "We haven't tested such a face's values against measurement."}, "notes": ["The surface stress is rough: in our test on one face of a metal, it went from 0.8 to 1.9 N/m with the mesh and the thickness.", "The cut breaks 9.0 Rh–Sb (2.89 Å), 9.0 Th–Rh (2.89 Å) and 9.0 Th–Sb (3.34 Å) bonds per nm², for the two new faces together.", "The slab's two sides differ, so its energy and stress are their means, and any pair of numbers is in the order of the terminations.", "The slab is bare and stoichiometric. A learned potential (PET-OMat) chose its cut and starting positions, from which r²SCAN+rVV10 relaxed it, with its middle held. A reconstruction may have been missed.", "The values leave out spin–orbit coupling.", "The remaining notes are on the crystal's structure and ground state.", "Without spin–orbit coupling, a narrow gap in r²SCAN+rVV10 of a compound of Sb, Te, Hg or Tl can be too wide as well as too narrow."], "caution": "Some of these results are doubtful; see the notes after them.", "values": {"mean_surface_energy_J_per_m2": 1.45, "ionisation_energy_eV": null, "electron_affinity_eV": null, "mean_tensile_surface_stress_averaged_over_directions_N_per_m": 0.8, "outer_atoms_move_out_from_slab_middle_A": [{"Rh": -0.48}, {"Th": -0.07, "Sb": 0.05}]}, "structure": {"cell": {"a": 6.679}, "sites": [["Th", "4a", 0, 0, 0], ["Rh", "4c", 0.25, 0.25, 0.25], ["Sb", "4b", 0.5, 0.5, 0.5]], "relaxed_in": "r²SCAN+rVV10", "starting_structure": "a calculated one from the Materials Project", "slab": {"atoms": 21, "thickness_A": 23.4, "surface_cell": {"a": 4.72, "b": 4.72, "gamma": 90.0}}}, "ground_state": {"method": "r²SCAN+rVV10", "program": "dft", "energy_above_hull_meV_per_atom": 0, "magnetic_order": "none"}, "notes_on_the_results": {"notes": ["Once relaxed, the slab seems to have an electric field inside, which tilts its levels from one face to the other. So its levels are unreliable, and aren't given as values.", "The slab has no gap, because its faces have states of their own or charge passes between them. Moments or a larger reconstruction could open a gap and lower the energy.", "Another cut of this face gives 1.33 J/m²."]}, "run_times": {"this_property": ["The learned potential PET-OMat, first guess at the structure, which DFT may not use (3 atoms): 7 s on 4 vCPUs (AMD EPYC).", "The learned potential PET-OMat, screening and relaxations of candidate slabs, 3 runs (at most 128 atoms): from 20 s (1 face) to 84 s (8 faces) on 16 vCPUs (AMD EPYC), summing to 2.3 min.", "r²SCAN+rVV10 relaxation in a fixed cell, 10 runs (cell with vacuum): from 14 s (12 atoms, 25 k-points, 5 steps) to 56 s (21 atoms, 64 k-points, 5 steps) on 16 vCPUs (AMD EPYC), summing to 5.2 min.", "r²SCAN+rVV10 single point, 14 runs: from 16 s (12 atoms, 144 k-points, cell with vacuum) to 1.9 min (36 atoms, 84 k-points, cell with vacuum) on 16 vCPUs, summing to 9.3 min.", "r²SCAN+rVV10 single point, 12 runs: from 9 s (3 atoms, 450 k-points) to 42 s (3 atoms, 2,448 k-points) on 4 vCPUs (AMD EPYC), summing to 4.7 min.", "r²SCAN+rVV10 single point with band energies, 2 runs (cell with vacuum): 55 s (30 atoms, 30 k-points, bands at 22 k-points) and 65 s (42 atoms, 25 k-points, bands at 16 k-points) on 16 vCPUs (AMD EPYC).", "r²SCAN+rVV10 single point with band energies (3 atoms, 6×6×6 k-mesh, bands at 1 k-point): 5 s on 4 vCPUs (AMD EPYC).", "HSE06 single point with band energies (3 atoms, 6×6×6 k-mesh, bands at 3 k-points): 14 s on 16 vCPUs (AMD EPYC).", "HSE06 single point, 4 runs (cell with vacuum): from 31 s (12 atoms, 25 k-points) to 1.8 min (30 atoms, 9 k-points) on 16 vCPUs (AMD EPYC), summing to 4.2 min.", "Together these used 6.5 vCPU-hours.", "These runs were for 5 cuts of its faces together."]}}